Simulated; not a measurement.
{"formula": "CsYP2Se7", "space_group": "C2", "property": "band gap", "method": {"name": "HSE06, without phonons or spin–orbit coupling, but for the values that name the coupling", "program": "dft", "known_error": "In our tests on 150 semiconductors to which it gave 1 to 4 eV, HSE06 missed the measured gap by 0.3 eV on average, and was up to about 1 eV too narrow in ionic ones."}, "caution": "The crystal's structure or ground state is in some doubt; see the notes after the results.", "values": {"band_gap_eV": 2.14, "gap_type": "direct", "valence_top_at": "Γ", "conduction_bottom_at": "Γ", "least_direct_gap_eV": 2.14, "band_gap_with_spin_orbit_eV": 2.13}, "structure": {"cell": {"a": 9.386, "b": 10.512, "c": 6.865, "beta": 99.85}, "sites": [["Cs", "2a", 0, 0, 0], ["Y", "2b", 0, 0.6137, 0.5], ["P", "4c", 0.1917, 0.2588, 0.5993], ["Se", "2b", 0, 0.1222, 0.5], ["Se", "4c", 0.1226, 0.4172, 0.7658], ["Se", "4c", 0.1645, 0.6412, 0.1895], ["Se", "4c", 0.2141, 0.7962, 0.6638]], "relaxed_in": "r²SCAN+rVV10", "starting_structure": "a calculated one from the Open Quantum Materials Database"}, "ground_state": {"method": "r²SCAN+rVV10", "program": "dft", "energy_above_hull_meV_per_atom": 37, "band_gap_eV": 1.56, "magnetic_order": "none"}, "notes_on_the_results": {"notes": ["The gap with spin–orbit coupling is HSE06's, less the 0.01 eV that the coupling takes from the gap in r²SCAN on this structure.", "The remaining notes are on the crystal's structure and ground state.", "The crystal's relaxation moved far from the starting structure."]}, "run_times": {"this_property": ["HSE06 single point with band energies (11 atoms, 36 k-points, bands at 5 k-points): 39 s on 16 vCPUs (Intel Xeon).", "r²SCAN single point, 2 runs (11 atoms): 21 s (36 k-points) and 49 s (120 k-points) on 4 vCPUs (Intel Xeon).", "r²SCAN single point with band energies (11 atoms, 36 k-points, bands at 72 k-points): 17 s on 16 vCPUs (Intel Xeon).", "r²SCAN single point with band energies (11 atoms, 36 k-points, bands at 5 k-points): 26 s on 4 vCPUs (Intel Xeon).", "r²SCAN+SOC single point with band energies (11 atoms, 36 k-points, with a search for the band edges over many further k-points): 56 s on 16 vCPUs (Intel Xeon).", "Together these used 36 vCPU-minutes.", "Of these, the runs added for a study of the band edges with spin–orbit coupling (methods run: r²SCAN, r²SCAN+SOC) used 26 vCPU-minutes.", "A calculation may also rest on runs that weren't added for it."]}}